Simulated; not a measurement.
{"formula": "BaAuSnGe2", "space_group": "I4mm", "property": "Bader charges", "method": {"name": "r²SCAN, with Bader's analysis of the density", "program": "our DFT code", "known_error": "In our tests on over 100 crystals, our DFT code's and VASP's mean charges of an element differed by 0.01 e in the median, and by about 0.3 e at most, in perchlorates, where our DFT code's match a calculation with all the electrons."}, "notes": ["A Bader charge is not an oxidation state: in a salt it's usually smaller, and in an alloy it also counts how the atoms share the space.", "Our own script averages the atoms' charges, and gives any maximum of the density on a bond between two like atoms of a non-metal or metalloid to those atoms.", "Electrons between the atoms, as in an electride, count as an atom's unless the density has a maximum there.", "The values leave out spin–orbit coupling."], "structure": {"cell": {"a": 4.828, "c": 10.641}, "sites": [["Ba", "2a", 0, 0, 0], ["Au", "2a", 0, 0, 0.3533], ["Sn", "2a", 0, 0, 0.6146], ["Ge", "4b", 0, 0.5, 0.2534]], "relaxed_in": "r²SCAN", "starting_structure": "a calculated one from the Open Quantum Materials Database"}, "values": {"mean_charges_e": {"Ba": 1.31, "Au": -0.87, "Sn": -0.03, "Ge": -0.2}, "mean_basin_volumes_Å3": {"Ba": 26.7, "Au": 26.3, "Sn": 26.4, "Ge": 22.3}}, "ground_state": {"method": "r²SCAN", "program": "our DFT code", "energy_above_hull_meV_per_atom": 37, "magnetic_order": "none"}, "run_times": {"this_property": ["Our DFT code, r²SCAN single point with Bader charges (5 atoms, 800 k-points): 20 s on 4 vCPUs (AMD EPYC)."]}}